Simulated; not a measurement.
{"formula": "Zn2TiO4", "space_group": "P4_322", "property": "point defect", "of": {"defect": "Li on Zn's site", "site": ["Zn", "4a", 0, 0.2432, 0]}, "method": {"name": "r²SCAN supercell at one k-point, searched from several starting structures in PBEsol, corrected for its size, and set against HSE06's band edges", "program": "VASP 6.6.1, with our DFT code for the band edges and the permittivity, and pydefect 0.10.1 for the correction", "known_error": "Twenty-four acceptors' levels were 0.26 eV from measured ones on average, and mostly too deep, and localised holes were up to 0.8 eV too deep; formation energies were 0.5 eV off for Schottky and Frenkel pairs, nearly all in halides, and a like calculation of neutral oxygen vacancies was 0.8 eV off."}, "notes": ["Only the nearest neighbours are listed, so longer bonds may be left out. In such a compound of Ti, HSE06's gap may be too wide as well as too narrow, and the levels' depths err with it. The edges' error also passes into the formation energies of charged states, and of those with a shallow or localised carrier.", "The remaining notes are on the crystal's structure and ground state.", "The gap in r²SCAN is typically 20 to 30% too narrow, by our tests."], "caution": "Some of these results are doubtful; see the notes after them.", "structure": {"cell": {"a": 5.999, "c": 8.38}, "sites": [["Zn", "4a", 0, 0.2432, 0], ["Zn", "4c", 0.2534, 0.2534, 0.625], ["Ti", "4b", 0.5, 0.2376, 0], ["O", "8d", 0.0244, 0.2646, 0.2503], ["O", "8d", 0.265, 0.4844, 0.0168]], "relaxed_in": "r²SCAN", "starting_structure": "a measured one from the Crystallography Open Database"}, "values": {"host_band_gap_eV": 4.16, "stable_charges": [0, -1], "further_charges_may_be_stable": true, "transition_levels": [{"charges": "0/-1", "above_valence_band_eV": 0.7, "below_conduction_band_eV": 3.46, "kind": "hole localised at the defect"}], "formation_energy_with_fermi_level_at_valence_band_top_eV": {"+1": 2.28, "0": 1.47, "-1": 2.16}, "formation_energy_with_fermi_level_in_mid_gap_eV": 0.08, "growth_for_these_energies": {"favours_the_defect": "most", "chemical_potentials_from_elements_at_0_K_eV": {"Li": -3.16, "Zn": -2.17}, "in_equilibrium_with": ["the phases into which the crystal would decompose, in its place", "O₂ gas at 1000 K and 1 bar", "solid ZnO from the Materials Project", "solid Zn₂Ti₃O₈ from the Materials Project", "solid Li₂Zn₃Ti₆O₁₆ from the Materials Project"]}, "unpaired_electrons": {"0": 1, "-1": 0}}, "ground_state": {"method": "r²SCAN", "program": "our DFT code", "energy_above_hull_meV_per_atom": 13, "magnetic_order": "none"}, "notes_on_the_results": {"notes": ["Charges from +1 to −1 were calculated, in a supercell of 112 atoms whose images lie 11.9 Å apart. There, at one mean-value k-point, away from Γ, VASP relaxed ten defect structures with PBEsol, and then, with r²SCAN, the best at each charge that the defect held. A relaxation stops, often at its first step in the second functional, once it is predicted to gain under 4 meV more in the first or 8 meV in the second, and that gain is counted. One that runs out of steps may have up to 50 meV left. The size correction (after Kumagai and Oba) uses a static permittivity of 20 to 27 by axis. Of two sites it is on the one that is lowest at a charge of −1, by 0.46 eV in PBEsol. Its other charges were started only there, and on another site its levels may differ.", "Aligned by the mean electrostatic potential, HSE06's valence-band top lies 0.85 eV below r²SCAN's, and its conduction-band bottom 0.54 eV above r²SCAN's, whose gap is 2.76 eV with the supercell's settings. Unless it is said below, a deep level stays put while those edges move, so its depth changes by that edge's shift.", "At the level (0/−1) the hole is localised on and around one Zn (one with 6 O neighbours). Its energy is taken from the orbital that it empties, in the distorted cell with that orbital filled, since r²SCAN would spread it out, and moves with the valence-band top from r²SCAN to HSE06. In our tests holes that spread this far over their neighbours came out 0.2 to 0.3 eV too deep in a cell of the usual size. It isn't known whether the defect can turn positive, since no starting structure put a second hole into the first one's distortion.", "At a charge of −1, it has 6 O at 2.07 to 2.17 Å, where Zn had 6 O at 2.06 to 2.15 Å. At a charge of 0 the defect has the localised hole. 32% of its orbital is on one Zn, with 51% in all on four O nearby. The Zn's 6 bonds to O, of 2.04 to 2.15 Å, change by between −0.15 and +0.04 Å.", "These energies put the crystal 13 meV per atom above its competing phases of other formulas, which is within the functional's error, so it is taken as level with them, which narrows the chemical potentials' range or fixes them.", "The following capture's numbers are only for information, and aren't settled, since the carrier is loosely trapped, and in GaN such a one's emission came out 0.8 eV too low. At a charge of 0 the defect can capture an electron from the conduction-band bottom, which frees 3.46 eV. The atoms then move, by 2.0 amu^½ Å in mass-weighted distance, and give 0.81 eV to phonons, so the emission peaks at 2.65 eV. Of that relaxation, 0.30 eV is the correction for the cell's size, mostly for the ions' polarisation beyond it. The motion and its forces are only those within the cell. By the forces that set off that motion, the phonons' mean energy is 62 meV, and so the Huang–Rhys factor is 13. That makes the band 0.53 eV wide at half its height in the cold, and 0.58 eV at 300 K. The two states' parabolas cross 2.2 eV up, which is the classical barrier to capture without light. Any error in HSE06's gap passes into these energies.", "By this method a hole also traps itself in the perfect crystal, by 0.47 eV, so no more than the rest of its depth binds it to the defect.", "O₂ is taken as no richer than at 1000 K and 1 bar, and all else is at 0 K. With the Fermi level less than 2.00 eV below the conduction-band bottom its energy is below zero, so it would form until it had pushed the Fermi level back."]}, "run_times": {"this_property": ["Our DFT code, r²SCAN single point (28 atoms, 36 k-points): 11 s on 4 vCPUs (AMD EPYC 9R45).", "Our DFT code, HSE06 single point with band energies (28 atoms, 32 k-points, bands at 3 k-points): 2.1 min on 16 vCPUs (AMD EPYC).", "Our DFT code, r²SCAN single point with band energies (28 atoms, 64 k-points, bands at 4 k-points): 30 s on 4 vCPUs (AMD EPYC).", "Our DFT code, r²SCAN DFPT Γ-point phonons, permittivity and Born charges with their ground state (28 atoms, 64 k-points, further k-points of its own for the field's response): 11 min on 4 vCPUs (Intel Xeon Platinum 8259CL).", "pydefect, finite-size charge corrections, 17 runs: 2 to 3 s each on 4 vCPUs, summing to 43 s.", "Its runs, timed or not, include those on the perfect crystal, and any on an element, but not those behind its hull of competing phases."]}}